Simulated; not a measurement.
{"formula": "Ti4WIr5", "space_group": "P4/mmm", "property": "Mössbauer parameters", "of": {"nucleus": "193Ir"}, "method": {"name": "r²SCAN", "program": "dft", "known_error": "These runs use's own PAW data, which differ from the ground state's."}, "notes": ["Spin–orbit coupling is left out, which can move the gradients at and beside W and Ir. In our tests it moved some heavy elements' by next to nothing, and Bi's in Bi₂Se₃ by over half."], "values": {"sites": {"Ir1": {"isomer_shift_mm_per_s": 1.41, "quadrupole_splitting_mm_per_s": 1.96, "Vzz_1e21_V_per_m2": 12.7, "asymmetry": 0, "Vzz_axis": "along c"}, "Ir2": {"isomer_shift_mm_per_s": 0.92, "quadrupole_splitting_mm_per_s": -0.49, "Vzz_1e21_V_per_m2": -3.18, "asymmetry": 0, "Vzz_axis": "along c"}, "Ir3": {"isomer_shift_mm_per_s": 1.41, "quadrupole_splitting_mm_per_s": 2.08, "Vzz_1e21_V_per_m2": 13.5, "asymmetry": 0, "Vzz_axis": "along c"}}, "mean_isomer_shift_mm_per_s": 1.21}, "structure": {"cell": {"a": 2.875, "c": 17.977}, "sites": [["Ti", "2g", 0, 0, 0.2049], ["Ti", "2g", 0, 0, 0.4017], ["W", "1a", 0, 0, 0], ["Ir", "1d", 0.5, 0.5, 0.5], ["Ir", "2h", 0.5, 0.5, 0.1039], ["Ir", "2h", 0.5, 0.5, 0.3036]], "relaxed_in": "r²SCAN", "starting_structure": "a calculated one from the Alexandria database"}, "ground_state": {"method": "r²SCAN", "program": "dft", "energy_above_hull_meV_per_atom": 71, "magnetic_order": "none"}, "notes_on_the_results": {"notes": ["The parameters are for atoms at rest. Velocities are for the γ ray of 73 keV. The splitting has the sign of eQVzz, for the ground level's tabulated quadrupole moment Q of +751 mb (Stone, IAEA, INDC(NDS)-0833, 2021). A site's number counts its element's sites in the structure's order.", "By Löwdin's projections in the DFT code, Ir1's d orbitals hold 7.99 electrons, and dxy + dx²−y² − (dxz + dyz)/2 − dz² is −0.07, with z along the axis of Vzz; Ir2's d orbitals hold 7.93 electrons, and dxy + dx²−y² − (dxz + dyz)/2 − dz² is −0.04, with z along the axis of Vzz; Ir3's d orbitals hold 7.99 electrons, and dxy + dx²−y² − (dxz + dyz)/2 − dz² is −0.07, with z along the axis of Vzz. These counts move charge from anions to cations, so they compare only between sites with like neighbours, and to about 0.03 electron. A positive imbalance makes Vzz more positive, but uneven p orbitals, which aren't counted, often outweigh it.", "The isomer shift is against Ir metal, from the density at the nucleus by a straight line that is fitted to the measured shifts of 7 sites. So few sites make the known error itself unsure, and five of them are complex ions, which we calculated in salts of our own choice."]}, "run_times": {"this_property": ["r²SCAN single point with electric field gradients (10 atoms, 2,646 k-points): 45 s on 4 vCPUs (Intel Xeon).", "r²SCAN single point with electric field gradients on a coarser k-mesh as a check (10 atoms, 1,296 k-points): 64 s on 4 vCPUs (Intel Xeon).", "r²SCAN single point (10 atoms, 576 k-points): 22 s on 4 vCPUs (AMD EPYC).", "Together these used 8.7 vCPU-minutes."]}}